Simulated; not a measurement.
{"formula": "YFeBN", "space_group": "P4/nmm", "property": "electric field gradients and quadrupole couplings", "method": {"name": "r²SCAN", "program": "dft", "known_error": "In our tests on 74 crystals, none a known magnet or with a U, 83 quadrupole couplings lay typically 10% from the measured ones, but small ones can be far off, and in four salts with nearly degenerate d orbitals Fe's Mössbauer splittings were mostly 1.6 to 3 times too large."}, "notes": ["The gradients are for atoms at rest. Vzz is the tensor's principal value of largest size. A coupling is the size of eQVzz/h, for the isotope's tabulated quadrupole moment Q (Stone, IAEA, INDC(NDS)-0833, 2021).", "The gradients are those of the magnetic state, whose order, uneven filling of the orbitals or slight distortion can give a site a gradient or an asymmetry that the structure's symmetry forbids. Where it makes a site's atoms differ, the largest is given. An NQR line leaves out the hyperfine field of that order, which would split it.", "The remaining notes are on the crystal's structure and ground state.", "r²SCAN can give a metal moments that are too large, or that the real one lacks, and can choose the wrong order."], "caution": "Some of these results are doubtful; see the notes after them.", "structure": {"origin_choice": 2, "cell": {"a": 3.445, "c": 7.796}, "sites": [["Y", "2c", 0.25, 0.25, 0.334], ["Fe", "2a", 0.75, 0.25, 0], ["B", "2c", 0.25, 0.25, 0.8277], ["N", "2c", 0.25, 0.25, 0.6396]], "relaxed_in": "r²SCAN", "starting_structure": "a calculated one from the Alexandria database"}, "values": {"sites": {"Y": {"Vzz_1e21_V_per_m2": -2.48, "asymmetry": 0.0}, "Fe": {"Vzz_1e21_V_per_m2": -1.03, "asymmetry": 0.0}, "B": {"Vzz_1e21_V_per_m2": -1.36, "asymmetry": 0.0, "Vzz_axis": "along c (towards a neighbouring N)", "isotope": "11B", "quadrupole_coupling_size_MHz": 1.33, "highest_NQR_line_MHz": 0.666}, "N": {"Vzz_1e21_V_per_m2": -0.36, "asymmetry": 0.0, "isotope": "14N", "quadrupole_coupling_size_MHz": 0.179, "highest_NQR_line_MHz": 0.135}}}, "ground_state": {"method": "r²SCAN", "program": "dft", "energy_above_hull_meV_per_atom": 41, "magnetic_order": "antiferromagnetic"}, "notes_on_the_results": {"notes": ["By Löwdin's projections, B's p orbital along the axis of Vzz holds 0.90 electrons, and the two across it 0.87 each on average. These counts move charge from anions to cations, so they compare only between sites with like neighbours, and to about 0.03 electron. In our tests an imbalance of under 0.2 electron followed the gradient poorly.", "At Y, Fe and N, a coarser mesh of k-points may change the gradient by up to a quarter, or by 0.04 × 10²¹ V/m² where it is small."]}, "run_times": {"this_property": ["r²SCAN single point with electric field gradients, 2 runs (16 atoms, spin-polarised): 14 s (484 k-points) and 32 s (972 k-points) on 16 vCPUs (AMD EPYC).", "r²SCAN single point (16 atoms, 484 k-points, spin-polarised): 22 s on 16 vCPUs (AMD EPYC).", "Together these used 18 vCPU-minutes."]}}